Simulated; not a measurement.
{"formula": "HfMnGa2", "space_group": "P4/mmm", "property": "plasma frequency and Fermi velocity", "method": {"name": "r²SCAN", "program": "The DFT code and BoltzTraP2 26.3.1", "known_error": "In our tests on 28 metals, its plasma frequencies missed the measured ones by 13% in the median and were mostly too high, most of all in the magnets Fe and FeSn, at 1.7 and 2.6 times the measured."}, "notes": ["BoltzTraP2 interpolated the bands from 625 irreducible k-points. The sums over the Fermi surface are at 300 K, without spin–orbit coupling, averaged over magnetic domains. The plasma frequency is Drude's, unscreened. All electrons are taken to have one mean free path λ, which isn't calculated. Correlations that make electrons heavier are left out.", "These are the figures of the magnetic order that is given, and can change much with that order.", "The remaining notes are on the crystal's structure and ground state.", "r²SCAN can give a metal moments that are too large, or that the real one lacks, and can choose the wrong order."], "caution": "The crystal's structure or ground state is in some doubt; see the notes after the results.", "values": {"plasma_frequency_eV": 3.68, "rms_fermi_velocity_1e5_m_per_s": 5.0, "resistivity_times_mean_free_path_1e-16_ohm_m2": 20.2, "lowest_plasma_frequency_eV": 3.55, "highest_plasma_frequency_eV": 3.74, "resistivity_times_mean_free_path_along_best_axis_1e-16_ohm_m2": 19.4, "resistivity_times_mean_free_path_along_worst_axis_1e-16_ohm_m2": 22.0}, "structure": {"cell": {"a": 4.085, "c": 3.931}, "sites": [["Hf", "1a", 0, 0, 0], ["Mn", "1c", 0.5, 0.5, 0], ["Ga", "2e", 0, 0.5, 0.5]], "relaxed_in": "r²SCAN", "starting_structure": "a calculated one from the Alexandria database"}, "ground_state": {"method": "r²SCAN", "program": "dft", "energy_above_hull_meV_per_atom": 51, "magnetic_order": "antiferromagnetic"}, "notes_on_the_results": {"notes": ["The plasma frequency is 3.74 eV in the ab plane and 3.55 along c, with a root mean square of 3.68. On their own k-mesh, these sums have 0.34 states per eV and atom at the Fermi level.", "The resistivity times λ is 19.4 × 10⁻¹⁶ Ω m² in the ab plane and 22.0 along c, with a harmonic mean of 20.2.", "The remaining notes are on the crystal's structure and ground state.", "Another structure of this formula, one from the Materials Project in space group Pnma, lies 51 meV per atom below the crystal.", "In its magnetic order, a distortion strains the crystal by up to 0.3%, which is averaged out in the structure that is given."]}, "run_times": {"this_property": ["r²SCAN single point with band energies, 5 runs (8 atoms, 1,728 k-points, spin-polarised): from 19 s (bands at 258 k-points) to 82 s (bands at 320 k-points) on 16 vCPUs, summing to 4.5 min.", "BoltzTraP2, band interpolation and Boltzmann transport, 3 runs (8 atoms, 8 bands): from 7 s (97 irreducible k-points) to 11 s (625 irreducible k-points) on 4 vCPUs (AMD EPYC), summing to 26 s.", "Together these used 74 vCPU-minutes."]}}